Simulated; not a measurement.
{"formula": "PaBr4", "space_group": "I4_1/amd", "property": "altermagnetism and spin splitting", "method": {"name": "r²SCAN+rVV10", "program": "dft", "known_error": "Its classing of a given order agreed with a second analysis for all 137 antiferromagnets in our tests, so it is as sure as the calculated order and structure."}, "notes": ["The values leave out spin–orbit coupling.", "The remaining notes are on the crystal's structure and ground state.", "Few compounds of Pa have been made, so a missing competing phase is likelier than usual.", "A partly filled 5f shell has several states in r²SCAN, and a calculation can end in one that is up to 0.1 eV per atom above the lowest, with another gap and another ranking of the magnetic orders.", "The moments on protactinium are the spins alone, without the orbital moment, which opposes the spin and is usually as large or larger. The real moments on protactinium, and their order, may be quite different, or they may vanish.", "r²SCAN puts the filled 5f levels of protactinium too high and the empty ones too low, so the real gap may be much wider than r²SCAN's, as it was by 1.5 to 2 eV in our tests of three dioxides.", "With spin–orbit coupling a gap in r²SCAN+rVV10 is usually too narrow, so it needn't be nearer the real one than the gap without.", "r²SCAN+rVV10 can choose the wrong magnetic order, or give one to a crystal that really has none."], "values": {"is_altermagnet": false, "largest_spin_moment_within_a_sphere_μB": 0.96}, "structure": {"origin_choice": 2, "cell": {"a": 8.846, "c": 7.978}, "sites": [["Pa", "4a", 0, 0.75, 0.125], ["Br", "16h", 0, 0.0621, 0.2012]], "relaxed_in": "r²SCAN+rVV10", "starting_structure": "a measured one from the Crystallography Open Database"}, "ground_state": {"method": "r²SCAN+rVV10", "program": "dft", "energy_above_hull_meV_per_atom": 0, "magnetic_order": "antiferromagnetic"}, "notes_on_the_results": {"notes": ["In the calculated order, spins are opposed in all of the Pa–Pa pairs at 4.85 Å. The real crystal's pattern can be another.", "It isn't an altermagnet, since an inversion takes one spin's atoms to the other's, which makes the two spins' bands the same at every k-point. None of the orders that were searched is one."]}}